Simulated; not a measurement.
{"formula": "BeZnSn2As4", "space_group": "I-4", "property": "relaxed structure and formation energy", "method": {"name": "r²SCAN", "program": "dft", "known_error": "On compounds other than oxides and halides in our tests, it missed measured formation enthalpies by 0.06 eV per atom and volumes by 1.6% on average. Its competing phases and elements may have used any of our builds. Put on one zero, their energies agreed within 0.13 meV per atom in nine of ten, but about one magnetic run in fifty ended in another state."}, "notes": ["A learned potential took the relaxation's first steps, and DFT finished it. No distortion of lower symmetry was looked for, except any that an order of spins or orbitals brings, so the crystal may be unstable against one.", "The values with spin–orbit coupling rest on a further run, with no atom moved. All the others leave it out.", "The hull is built from a list of measured and predicted phases of these elements, in the same method. Most of those were relaxed by a learned potential and then loosely by DFT, which in a few left the potential's cell as it was.", "A label such as Sn1 counts that element's sites, in the structure's order.", "Our list of phases has no other structure of this formula, so none was compared.", "With spin–orbit coupling a gap in r²SCAN is usually too narrow, so it needn't be nearer the real one than the gap without."], "structure": {"cell": {"a": 5.73, "c": 11.554}, "sites": [["Be", "2a", 0, 0, 0], ["Zn", "2c", 0, 0.5, 0.25], ["Sn", "2b", 0, 0, 0.5], ["Sn", "2d", 0, 0.5, 0.75], ["As", "8g", 0.2119, 0.2362, 0.1197]], "relaxed_in": "r²SCAN", "before_relaxation": {"source": "a calculated one from the Open Quantum Materials Database", "space_group": "I-4", "cell": {"a": 5.783, "c": 11.674}, "sites": [["Be", "2a", 0, 0, 0], ["Zn", "2c", 0, 0.5, 0.25], ["Sn", "2b", 0, 0, 0.5], ["Sn", "2d", 0, 0.5, 0.75], ["As", "8g", 0.2097, 0.2345, 0.1191]]}}, "values": {"formation_energy_eV_per_atom": -0.251, "energy_above_hull_meV_per_atom": 5, "cohesive_energy_eV_per_atom": 3.16, "band_gap_eV": 0.8, "gap_is_direct": true, "least_direct_gap_eV": 0.8, "density_g_per_cm3": 5.35, "volume_Å3_per_atom": 23.71, "magnetic_order": "none", "formation_energy_with_spin_orbit_eV_per_atom": -0.25, "band_gap_with_spin_orbit_eV": 0.69, "least_direct_gap_with_spin_orbit_eV": 0.69, "dimensions_of_bonding": 3, "is_polar": false, "nearest_neighbours_Å": {"Be–As": 2.28, "Zn–As": 2.45, "Sn–As": 2.61}, "neighbours": {"Be": "4 As at 2.28 Å [BeAs₄ tetrahedron, angles 105 to 111°]", "Zn": "4 As at 2.45 Å [ZnAs₄ tetrahedron, angles 104 to 112°]", "Sn1": "4 As at 2.63 Å [SnAs₄ tetrahedron, angles 106 to 117°]", "Sn2": "4 As at 2.61 Å [SnAs₄ tetrahedron]", "As": "1 Be at 2.28 Å, 1 Zn at 2.45 Å and 2 Sn at 2.61 and 2.63 Å"}, "lowest_mixture_of_other_formulas": [{"formula": "BeSnAs2", "space_group": "I-42d", "share_of_atoms": 0.5, "formation_energy_eV_per_atom": -0.252, "structure_is_from": "the Materials Project"}, {"formula": "ZnSnAs2", "space_group": "I-42d", "share_of_atoms": 0.5, "formation_energy_eV_per_atom": -0.261, "structure_is_from": "the Materials Project"}], "energy_above_that_mixture_meV_per_atom": 5}, "notes_on_the_results": {"notes": ["Through its 4 As, Be shares corners with 4 Zn and 8 Sn. Through its 4 As, Zn shares corners with 4 Be and 8 Sn. Through its 4 As, each Sn shares corners with 4 Be, 4 Zn and 4 Sn (Sn–As–Sn 102°).", "The formation energy is relative to hcp Be, hcp Zn, grey Sn and black As (not its usual form).", "No moments survive from a start with parallel spins.", "The band gap is direct, at Γ.", "At its size, the gap in r²SCAN is typically 20 to 40% too narrow, by our tests, and can be under half the real one."]}, "run_times": {"relaxation_and_ground_state": ["The learned potential PET-MAD, first guess at the structure, which DFT may not use (8 atoms): 9 s on 4 vCPUs (AMD EPYC).", "r²SCAN single point, 4 runs (8 atoms): from 4 s (75 k-points) to 8 s (256 k-points) on 4 vCPUs (AMD EPYC), summing to 26 s.", "r²SCAN relaxation (8 atoms, 5×5×5 k-mesh, 4 steps): 9 s on 4 vCPUs (AMD EPYC).", "r²SCAN single point with band energies, 2 runs (8 atoms, 128 k-points): 5 s (bands at 3 k-points) and 12 s (bands at 97 k-points) on 4 vCPUs (AMD EPYC).", "r²SCAN+SOC single point with band energies, 2 runs (8 atoms, 75 k-points): 6 s (bands at 8 k-points) and 12 s (with a search for the band edges over many further k-points) on 16 vCPUs (AMD EPYC).", "Together these used 8.9 vCPU-minutes."]}}